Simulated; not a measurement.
{"formula": "NdRhGe", "space_group": "Pnma", "property": "electric field gradients and quadrupole couplings", "method": {"name": "r²SCAN", "program": "our DFT code", "known_error": "In our tests on 74 crystals, 83 quadrupole couplings of various elements lay typically 10% from the measured ones, and within 25% four times in five, though small ones can be far off."}, "notes": ["The gradients are for atoms at rest. Vzz is the tensor's principal value of largest size. A coupling is the size of eQVzz/h, for the isotope's tabulated quadrupole moment Q (Stone, IAEA, INDC(NDS)-0833, 2021).", "In our tests on five metals of lanthanides with 4f in the core, each relaxed in both codes, our DFT code's and VASP's gradients at atoms other than the lanthanide and Pt differed by up to a quarter, and small ones and their asymmetries by more.", "Any hyperfine field from the 4f moments of Nd is left out.", "The remaining notes are on the crystal's structure and ground state.", "Nd is calculated as trivalent, with its 4f electrons held in the core, so their moment and levels are left out. Its PAW file is pslibrary's, regenerated with an added f projector that was set by agreement with VASP."], "caution": "Some of these results are doubtful; see the notes after them.", "values": {"sites": {"Nd": {"Vzz_1e21_V_per_m2": null}, "Rh": {"Vzz_1e21_V_per_m2": 4.18, "asymmetry": 0.62}, "Ge": {"Vzz_1e21_V_per_m2": 4.24, "asymmetry": 0.61, "Vzz_axis": "at 77° to its shortest bond (to Rh)", "isotope": "73Ge", "quadrupole_coupling_size_MHz": 20.1, "highest_NQR_line_MHz": 3.24}}}, "structure": {"cell": {"a": 7.293, "b": 4.472, "c": 7.312}, "sites": [["Nd", "4c", 0.0155, 0.25, 0.1846], ["Rh", "4c", 0.3548, 0.25, 0.9294], ["Ge", "4c", 0.1987, 0.25, 0.6063]], "relaxed_in": "r²SCAN", "starting_structure": "a calculated one from the Materials Project"}, "ground_state": {"method": "r²SCAN", "program": "our DFT code", "energy_above_hull_meV_per_atom": 7, "magnetic_order_without_4f_moments": "none"}, "notes_on_the_results": {"notes": ["In 10²¹ V/m², Vzz comes out as +7.9 (asymmetry 0.41) at Nd. That isn't given as a value, since the 4f electrons are frozen as a round shell, which leaves out their own gradient.", "By Löwdin's projections, Ge's p orbital along the axis of Vzz holds 0.96 electrons, and the two across it 1.01 each on average. These counts move charge from anions to cations, so they compare only between sites with like neighbours, and to about 0.03 electron. In our tests an imbalance of under 0.2 electron followed the gradient poorly.", "At Rh, a coarser mesh of k-points may change the gradient by up to a quarter, or by 0.04 × 10²¹ V/m² where it is small.", "The remaining notes are on the crystal's structure and ground state.", "Learned potentials relaxed some other structures of this formula and put them higher, and DFT didn't calculate them, so one may still be lower."]}, "run_times": {"this_property": ["Our DFT code, r²SCAN single point with electric field gradients (12 atoms, 784 k-points): 21 s on 16 vCPUs (AMD EPYC).", "Our DFT code, r²SCAN single point with electric field gradients (12 atoms, 350 k-points): 36 s on 4 vCPUs (AMD EPYC).", "Our DFT code, r²SCAN single point (12 atoms, 350 k-points): 54 s on 4 vCPUs (AMD EPYC).", "Together these used 12 vCPU-minutes."]}}